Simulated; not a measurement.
{"material": "amorphous As₅S₅₀Te₄₅", "nominal_atomic_percent": {"As": 5.0, "S": 50.0, "Te": 45.0}, "how_its_cells_were_made": "A learned potential (a NEP) cooled 6 melts of about 100 atoms (starting temperature 1200 K) at 0.7 K/ps, under 0.3 GPa, and another, PET-MAD, annealed them. VASP, in r²SCAN+rVV10 without spin, then relaxed each glass's atoms and volume at 0 K. The melts were cooled under a load, which was chosen to bring six trial glasses near their measured densities. So fast a quench leaves more disorder than a real glass has, and the composition may really crystallise or unmix.", "cells": 6, "density": {"method": "The volume that VASP's r²SCAN+rVV10 gave after the learned potential's quench.", "known_error": "It was about 4% under the measured density in 32 chalcogenide glasses and films.", "g_per_cm3": 4.21}, "thermal_conductivity": {"method": "Calculated by the harmonic theory of Allen and Feldman, in r²SCAN+rVV10 without spin, by our plane-wave PAW DFT code. That relaxed each cell's atoms again at its volume, to 0.003 eV/Å, and found its force constants by perturbation theory, at 300 eV and Γ. They were interpolated to 4×4×4 wavevectors. The long-ranged forces of the Born charges are left out in every cell, and the levels there are smeared by 0.05 eV. A mode's diffusivity sums its couplings to the others by the heat flux, and we gave that sum's delta function a Gaussian's standard deviation of 0.38 to 0.4 meV, which is four spacings of the lower half of the modes. The modes have Bose–Einstein statistics, and the structure is frozen at every temperature. Anharmonicity, the long free paths of sound waves, any electrons' heat and a film's interfaces are left out.", "known_error": "It usually reads low, and it failed its check on changes. For about 35 chalcogenide glasses and films at room temperature, it gave a median of about 0.75 of the measured value, and 0.6 to 1.15 for eight in ten. Most bulk selenides read about 0.7, as did Ge₂Sb₂Te₅, the best-measured film, while one laboratory's films and two Te-rich glasses mostly read high. It followed the changes among bulk Ge–Ga–Se glasses, but among like tellurides it did worse than assuming none. Other temperatures are unchecked, and many such glasses soften or crystallise below 600 K.", "numerical_tests": "In tests on about ten chalcogenide cells, another k-point moved the value at 300 K by up to 4%, and the recommended 500 eV by about 1% at most. Leaving out the Born charges' forces lowered it by 2 to 6%. VASP's force constants, with our own sum, gave 7% more in one cell. Twice the atoms moved GeSe₂'s by −1 ± 3%.", "cautions": ["Some of these results are doubtful; see the notes after them."], "at_300_k_w_per_m_k": 0.144, "its_standard_error_over_the_cells": 0.003, "by_cell_at_300_k_w_per_m_k": {"1": 0.151, "2": 0.142, "3": 0.144, "4": 0.134, "5": 0.154, "6": 0.14}, "thermal_diffusivity_at_300_k_mm2_per_s": 0.114, "by_temperature_w_per_m_k": {"100 K": 0.133, "150 K": 0.139, "200 K": 0.142, "250 K": 0.143, "300 K": 0.144, "400 K": 0.145, "500 K": 0.145, "600 K": 0.146}, "notes_on_the_results": {"cautions": ["In cells 1 and 5, some interpolated modes away from Γ are imaginary, and are left out.", "Cell 1: Its response to a field was very uneven, or off by over 10% by the program's estimate, so it was run again without the field."]}}, "minimum_thermal_conductivity": {"method": "Cahill and Pohl's formula, for comparison, with the speeds of sound from Voigt's averages of VASP's r²SCAN+rVV10 elastic constants. For those a learned potential proposed how the ions follow a strain.", "known_error": "It reads high. For about 35 chalcogenides, the value at 300 K was a median 1.3 times the measured one, and 1.1 to 2.1 for eight in ten. Such cells' Young's moduli average about 14% under the measured ones, so the speeds are probably a little low.", "longitudinal_and_transverse_speeds_km_per_s": [2.28, 1.2], "at_300_k_w_per_m_k": 0.26, "at_high_temperature_w_per_m_k": 0.27}, "thermodynamics": {"method": "Our harmonic sums over the same r²SCAN+rVV10 modes of our DFT code, at constant volume.", "known_error": "They weren't checked against measurements. They leave out anharmonicity, expansion, the glass transition and the configurational entropy.", "heat_capacity_j_per_g_k": {"100 K": 0.22, "150 K": 0.26, "200 K": 0.281, "250 K": 0.294, "300 K": 0.302, "400 K": 0.31, "500 K": 0.315, "600 K": 0.317}, "vibrational_entropy_at_300_k_j_per_k_and_mole_of_atoms": 41.5, "zero_point_energy_mev_per_atom": 28.8}, "vibrations": {"method": "Our sums over the same harmonic r²SCAN+rVV10 modes and Allen–Feldman diffusivities of our DFT code, with the cells pooled. A participation ratio is 1 where all atoms share a mode's energy equally.", "known_error": "They weren't checked against measurements. In four cells of various glasses, VASP's wavenumbers agreed within about 5 cm⁻¹ (root mean square). So small a cell describes the lowest band poorly, and overstates a localised mode's participation ratio.", "columns": ["per cent of the modes", "their mean diffusivity in mm²/s", "per cent of the conductivity at 300 K", "their mean participation ratio at Γ"], "by_wavenumber_per_cm": {"0 to 50": [18.6, 0.286, 49.9, 0.37], "50 to 100": [25.2, 0.145, 34.1, 0.38], "100 to 150": [17.0, 0.069, 10.7, 0.25], "150 to 200": [12.2, 0.031, 3.4, 0.14], "200 to 250": [4.4, 0.009, 0.4, 0.05], "250 to 300": [7.6, 0.015, 0.9, 0.06], "300 to 350": [6.9, 0.01, 0.5, 0.05], "350 to 400": [2.7, 0.003, 0.1, 0.03], "400 to 450": [1.8, 0.001, 0.0, 0.03], "450 to 500": [2.6, 0.001, 0.0, 0.03], "500 to 550": [0.7, 0.001, 0.0, 0.02], "550 to 600": [0.2, 0.0, 0.0, 0.02]}}, "run_times": ["r²SCAN+rVV10 relaxation, perturbation theory with a field and Allen–Feldman sums in our DFT code (97 atoms): 731 s on 16 vCPUs (AMD EPYC).", "r²SCAN+rVV10 relaxation, perturbation theory and Allen–Feldman sums in our DFT code, 6 runs (97 to 101 atoms): 569 to 799 s each on 16 vCPUs (AMD EPYC)."]}